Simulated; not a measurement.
{"formula": "Ba2La2Se5", "space_group": "Cmce", "property": "infrared spectrum", "method": {"name": "r²SCAN+rVV10, from the harmonic vibrations at Γ and the Born charges, with the response to a field in r²SCAN", "program": "dft", "known_error": "In our tests of r²SCAN on 200 measured infrared and Raman lines of 41 crystals, half of the frequencies were within 1.6% and nine in ten within 7%, soft ones worst, but no intensity was compared with a measurement."}, "notes": ["By symmetry, the optical modes are 6Ag + 6B1g + 6B2g + 6B3g, seen in Raman spectra alone; 8B1u + 8B2u + 5B3u, seen in infrared spectra alone; and 6Au, seen in neither.", "Only a few kinds of bond are examined in naming a mode's motion, so it may also stretch others.", "The lines are at their harmonic, transverse frequencies. Stability away from Γ wasn't calculated. Intensities are areas, averaged over directions and for a mole of the formula as it's written. A relative one has the largest as 100, and is null where symmetry forbids the line. Brackets give the direction of the field that is absorbed. Only the main shares of the kinetic energy are given.", "The remaining notes are on the crystal's structure and ground state.", "The gap in r²SCAN+rVV10 is typically 20 to 30% too narrow, by our tests."], "caution": "Some of these results are doubtful; see the notes after them.", "values": {"infrared_active_lines": 21, "strongest_line_cm-1": 163, "its_intensity_km_per_mol": 331, "total_intensity_km_per_mol": 2307, "highest_polar_longitudinal_frequency_cm-1": 212, "lines": [{"frequency_cm-1": 46, "symmetry": "B1g", "relative_intensity": null, "raman_active": true, "kinetic_energy": "Se 52%, Ba 41%"}, {"frequency_cm-1": 53, "symmetry": "B1u (∥ c)", "relative_intensity": 2, "raman_active": false, "kinetic_energy": "Ba 77%, Se 18%"}, {"frequency_cm-1": 63, "symmetry": "B2g", "relative_intensity": null, "raman_active": true, "kinetic_energy": "La 57%, Ba 31%"}, {"frequency_cm-1": 70, "symmetry": "B2g", "relative_intensity": null, "raman_active": true, "kinetic_energy": "Se 52%, Ba 43%"}, {"frequency_cm-1": 71, "symmetry": "B1g", "relative_intensity": null, "raman_active": true, "kinetic_energy": "Ba 69%, Se 30%"}, {"frequency_cm-1": 73, "symmetry": "B2u (∥ b)", "relative_intensity": 0, "raman_active": false, "kinetic_energy": "Ba 58%, La 36%"}, {"frequency_cm-1": 77, "symmetry": "Au", "relative_intensity": null, "raman_active": false, "kinetic_energy": "La 47%, Ba 34%, Se 19%"}, {"frequency_cm-1": 80, "symmetry": "B1u (∥ c)", "relative_intensity": 0, "raman_active": false, "kinetic_energy": "Ba 58%, La 36%"}, {"frequency_cm-1": 80, "symmetry": "B1g", "relative_intensity": null, "raman_active": true, "kinetic_energy": "La 70%, Se 26%"}, {"frequency_cm-1": 80, "symmetry": "Ag", "relative_intensity": null, "raman_active": true, "kinetic_energy": "La 92%", "motion": "stretches La–Se"}, {"frequency_cm-1": 82, "symmetry": "Au", "relative_intensity": null, "raman_active": false, "kinetic_energy": "La 47%, Ba 36%, Se 18%"}, {"frequency_cm-1": 83, "symmetry": "B2u (∥ b)", "relative_intensity": 2, "raman_active": false, "kinetic_energy": "Ba 44%, La 33%, Se 23%"}, {"frequency_cm-1": 87, "symmetry": "B3g", "relative_intensity": null, "raman_active": true, "kinetic_energy": "Ba 52%, La 28%, Se 21%"}, {"frequency_cm-1": 90, "symmetry": "B1u (∥ c)", "relative_intensity": 32, "raman_active": false, "kinetic_energy": "Se 75%, Ba 18%"}, {"frequency_cm-1": 90, "symmetry": "B2g", "relative_intensity": null, "raman_active": true, "kinetic_energy": "Se 65%, Ba 32%"}, {"frequency_cm-1": 90, "symmetry": "B1g", "relative_intensity": null, "raman_active": true, "kinetic_energy": "Ba 64%, Se 31%"}, {"frequency_cm-1": 96, "symmetry": "B3u (∥ a)", "relative_intensity": 74, "raman_active": false, "kinetic_energy": "Se 83%, Ba 15%", "motion": "stretches La–Se and Ba–Se"}, {"frequency_cm-1": 98, "symmetry": "B3u (∥ a)", "relative_intensity": 2, "raman_active": false, "kinetic_energy": "Se 100%", "motion": "stretches Ba–Se"}, {"frequency_cm-1": 98, "symmetry": "B2u (∥ b)", "relative_intensity": 54, "raman_active": false, "kinetic_energy": "Se 67%, Ba 21%", "motion": "stretches La–Se and Ba–Se"}, {"frequency_cm-1": 101, "symmetry": "B1u (∥ c)", "relative_intensity": 34, "raman_active": false, "kinetic_energy": "Se 65%, La 29%", "motion": "stretches La–Se"}, {"frequency_cm-1": 101, "symmetry": "B2u (∥ b)", "relative_intensity": 62, "raman_active": false, "kinetic_energy": "Se 88%", "motion": "stretches La–Se and Ba–Se"}, {"frequency_cm-1": 102, "symmetry": "Ag", "relative_intensity": null, "raman_active": true, "kinetic_energy": "Ba 58%, Se 30%"}, {"frequency_cm-1": 106, "symmetry": "Au", "relative_intensity": null, "raman_active": false, "kinetic_energy": "Se 100%", "motion": "stretches Ba–Se and La–Se"}, {"frequency_cm-1": 107, "symmetry": "B1u (∥ c)", "relative_intensity": 53, "raman_active": false, "kinetic_energy": "La 64%, Se 31%"}, {"frequency_cm-1": 108, "symmetry": "Ag", "relative_intensity": null, "raman_active": true, "kinetic_energy": "La 64%, Ba 24%"}, {"frequency_cm-1": 113, "symmetry": "Ag", "relative_intensity": null, "raman_active": true, "kinetic_energy": "Se 87%", "motion": "stretches Ba–Se and La–Se"}, {"frequency_cm-1": 113, "symmetry": "B2g", "relative_intensity": null, "raman_active": true, "kinetic_energy": "Ba 77%, La 20%", "motion": "stretches Ba–Se"}, {"frequency_cm-1": 115, "symmetry": "B3g", "relative_intensity": null, "raman_active": true, "kinetic_energy": "Se 69%, La 28%", "motion": "stretches La–Se"}, {"frequency_cm-1": 115, "symmetry": "Au", "relative_intensity": null, "raman_active": false, "kinetic_energy": "Se 89%"}, {"frequency_cm-1": 118, "symmetry": "B2u (∥ b)", "relative_intensity": 19, "raman_active": false, "kinetic_energy": "La 53%, Ba 37%"}, {"frequency_cm-1": 119, "symmetry": "B3g", "relative_intensity": null, "raman_active": true, "kinetic_energy": "Se 68%, Ba 18%", "motion": "stretches La–Se and Ba–Se"}, {"frequency_cm-1": 120, "symmetry": "B2g", "relative_intensity": null, "raman_active": true, "kinetic_energy": "Se 85%, Ba 15%", "motion": "stretches Ba–Se"}, {"frequency_cm-1": 120, "symmetry": "B1g", "relative_intensity": null, "raman_active": true, "kinetic_energy": "Se 83%, Ba 17%", "motion": "stretches Ba–Se"}, {"frequency_cm-1": 127, "symmetry": "B2u (∥ b)", "relative_intensity": 88, "raman_active": false, "kinetic_energy": "Se 82%, La 16%", "motion": "stretches La–Se"}, {"frequency_cm-1": 127, "symmetry": "B1u (∥ c)", "relative_intensity": 99, "raman_active": false, "kinetic_energy": "Se 81%, La 16%", "motion": "stretches La–Se"}, {"frequency_cm-1": 129, "symmetry": "Ag", "relative_intensity": null, "raman_active": true, "kinetic_energy": "Se 77%", "motion": "stretches La–Se"}, {"frequency_cm-1": 133, "symmetry": "B3g", "relative_intensity": null, "raman_active": true, "kinetic_energy": "Se 53%, La 45%"}, {"frequency_cm-1": 134, "symmetry": "B3u (∥ a)", "relative_intensity": 3, "raman_active": false, "kinetic_energy": "Ba 40%, La 38%, Se 22%"}, {"frequency_cm-1": 141, "symmetry": "B3g", "relative_intensity": null, "raman_active": true, "kinetic_energy": "La 56%, Ba 23%, Se 21%"}, {"frequency_cm-1": 149, "symmetry": "B1g", "relative_intensity": null, "raman_active": true, "kinetic_energy": "Se 78%, La 16%", "motion": "stretches La–Se and Ba–Se"}, {"frequency_cm-1": 149, "symmetry": "B1u (∥ c)", "relative_intensity": 0, "raman_active": false, "kinetic_energy": "Se 89%", "motion": "stretches La–Se"}, {"frequency_cm-1": 151, "symmetry": "B2g", "relative_intensity": null, "raman_active": true, "kinetic_energy": "Se 83%, La 16%", "motion": "stretches La–Se and Ba–Se"}, {"frequency_cm-1": 152, "symmetry": "B2u (∥ b)", "relative_intensity": 0, "raman_active": false, "kinetic_energy": "Se 89%", "motion": "stretches La–Se"}, {"frequency_cm-1": 163, "symmetry": "B3u (∥ a)", "relative_intensity": 100, "raman_active": false, "kinetic_energy": "Se 76%", "motion": "stretches Ba–Se"}, {"frequency_cm-1": 163, "symmetry": "Au", "relative_intensity": null, "raman_active": false, "kinetic_energy": "Se 91%", "motion": "stretches La–Se and Ba–Se"}, {"frequency_cm-1": 173, "symmetry": "B1u (∥ c)", "relative_intensity": 21, "raman_active": false, "kinetic_energy": "Se 92%", "motion": "stretches La–Se"}, {"frequency_cm-1": 173, "symmetry": "Au", "relative_intensity": null, "raman_active": false, "kinetic_energy": "Se 84%, Ba 16%", "motion": "stretches Ba–Se"}, {"frequency_cm-1": 174, "symmetry": "B2u (∥ b)", "relative_intensity": 20, "raman_active": false, "kinetic_energy": "Se 92%", "motion": "stretches La–Se"}, {"frequency_cm-1": 177, "symmetry": "B3u (∥ a)", "relative_intensity": 31, "raman_active": false, "kinetic_energy": "Se 77%, La 21%", "motion": "stretches La–Se"}, {"frequency_cm-1": 178, "symmetry": "Ag", "relative_intensity": null, "raman_active": true, "kinetic_energy": "Se 86%", "motion": "stretches La–Se and Ba–Se"}, {"frequency_cm-1": 188, "symmetry": "B3g", "relative_intensity": null, "raman_active": true, "kinetic_energy": "Se 69%, La 30%", "motion": "stretches La–Se"}]}, "structure": {"cell": {"a": 15.768, "b": 8.296, "c": 8.306}, "sites": [["Ba", "8d", 0.2, 0, 0], ["La", "8f", 0, 0.1594, 0.3401], ["Se", "4a", 0, 0, 0], ["Se", "16g", 0.1266, 0.1526, 0.6508]], "relaxed_in": "r²SCAN+rVV10", "starting_structure": "a calculated one from the Alexandria database"}, "ground_state": {"method": "r²SCAN+rVV10", "program": "dft", "energy_above_hull_meV_per_atom": 6, "magnetic_order": "none"}, "notes_on_the_results": {"notes": ["The second strongest line, at 127 cm⁻¹, is 99% as strong as the strongest, so a small error could make them change places.", "The Born charges, as means over directions and each element's atoms, are 2.76 for Ba, 3.87 for La and −2.65 for Se. A line's dipole needn't follow from the mean Born charges, since their principal values run from 2.24 to 3.57 for Ba, from 2.78 to 4.42 for La and from −3.14 to −1.89 for Se."]}, "run_times": {"this_property": ["r²SCAN+rVV10 finite-difference Γ-point phonons with their ground state (18 atoms, 36 k-points): 3.9 min on 16 vCPUs (Intel Xeon).", "r²SCAN DFPT permittivity and Born charges with their ground state (18 atoms, 36 k-points, further k-points of its own for the field's response): 3.3 min on 16 vCPUs (Intel Xeon).", "Together these used 1.9 vCPU-hours."]}}